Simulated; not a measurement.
{"material": "amorphous SiO₂/largely crystalline HfO₂ with an oxide layer of 50% B and 50% Ba, at 10.9×10¹⁴ cations/cm²", "family": "thinner and thicker dipole layers between amorphous silica and largely crystalline hafnia", "design": {"dopant": "B", "codopant": "Ba", "share": 50, "cations": 12}, "added_cations_1e14_per_cm2": {"B": 5.44, "Ba": 5.44}, "method": "Learned potentials made this structure. NEP89 quenched the two films, and PET-MAD relaxed them, and then, with every mass set to 25 u, melted the middle of the stack at 5000 K, held it at 3200 K for 4.5 ps, cooled it to 1400 K in 9 ps and then to 100 K, and relaxed it. r²SCAN at 500 eV (PAW, Γ point, dipole correction) then relaxed it for up to 12 steps, towards 0.12 eV/Å. Atoms tagged 0 stayed where the potentials put them, and those tagged 2 moved as one body. The undoped stacks' and crystalline oxides' values were calculated beforehand in the DFT code, with the same PAW files. A threshold shift is the vacuum step of a blank, which is the same stack with a layer of HfO₂, less this stack's. The blank's layer has as many cations as this one. What HSE06 adds to the blank is taken from a blank with eight. No cell was tested for whether bonds still join the silica to the hafnia.", "check_against_measurements": "At this dose the method failed its check. With La, Al and Y, mean shifts from the blank were 0.37 V off, where predicting no shift gives 0.29, though the three came out in the measured order. From the stack with no layer, which wasn't the check's zero, they were 0.20 V off. The measured values were interpolated or scaled from other doses, and the other elements and quantities are unchecked at this one. No measured shift was compared for B. No measured shift was compared for Ba.", "limits": "There is no silicon channel, gate metal or fixed charge, and the layer was put at the interface by hand. The potentials have no explicit long-range electrostatics. PET-MAD's energies favour large dipoles more than r²SCAN's do, so it probably exaggerates differences between layers. The slab's free faces can set its gap. The melt's height is fixed by an assumed volume for each oxide, which the added thickness mostly repeats.", "note": "This is one small glass. Its step scatters from glass to glass by 0.6 to 1.2 V, depending on the layer, so only the mean of many is a prediction. A state's shares are as the DFT code divides it among the atoms, and another division would give other shares.", "zero_of_the_shifts": "The blank only adds HfO₂ to HfO₂, which should shift nothing, yet its vacuum step lies 0.41 ± 0.05 V from that of the stack with no layer, for an unknown cause. So the zero of these shifts is unsure by about that much, and those from the blank were mostly more negative than the measured ones.", "threshold_shift_of_all_cells_V": {"mean": -1.171, "standard_error": 0.091, "cells": 126, "mean_from_the_stack_with_no_layer": -0.758}, "r2SCAN": {"vacuum_step_hafnia_less_silica_eV": 0.91, "slab_gap_eV": 3.198, "highest_filled_state_shares": {"Si": 0.0, "O": 0.95, "Hf": 0.04, "Ba": 0.0, "B": 0.01}, "lowest_empty_state_shares": {"Si": 0.25, "O": 0.69, "Hf": 0.0, "Ba": 0.04, "B": 0.01}, "threshold_shift_V": -2.708, "largest_force_left_eV_per_angstrom": 0.102, "dopants": {"B": {"effective_coordination_number": 2.92, "oxygen_bond_angstrom": 1.372, "share_of_its_oxygens_on_Si": 0.29, "share_of_its_oxygens_on_Hf": 0.35}, "Ba": {"effective_coordination_number": 5.08, "oxygen_bond_angstrom": 2.672, "share_of_its_oxygens_on_Si": 0.27, "share_of_its_oxygens_on_Hf": 0.58}}, "Si_O_Si_bridges": 43, "oxygens_on_one_Si": 10, "O_O_bonds": 0}, "structure_from_the_learned_potentials": {"cell_angstrom": [10.5, 10.5, 31.0], "elements": "Si O Si O O O O Si Si Si O Si Si O O O O O Si O O O Si Si O O Si O O Si Si O Si O O O O O Si O O Si O O O O O Si Si O O O O Si Si O O O O O O Si Si O O O O Si O Si O O O Hf Hf O Hf Hf O Hf Hf O O O O O O O O O Hf Hf Hf O O O O O O O Hf Hf Hf Hf O O O O Hf O O O Hf O O Hf O O O O O Hf O O O O O Hf O O O O Hf O Hf Hf Hf Hf O O O O O Hf Ba O O Ba B B B B O O O O O O O Ba O B Ba Ba Ba O B O O O O", "tags": "111110010000110110011101010101100001001110000101001011000001110010111011222111211211211111222111121211121212111112122212112122121112111112111221111111111111111111111111111", "positions_angstrom": [[6.224, 5.971, 9.742], [10.134, 5.471, 17.425], [1.507, 4.204, 10.776], [2.962, 0.978, 12.508], [7.254, 0.302, 9.997], [4.228, 0.771, 6.185], [3.615, 0.023, 8.539], [0.612, 6.882, 10.181], [8.544, 1.323, 6.301], [1.654, 8.799, 6.805], [7.317, 7.693, 6.282], [6.32, 3.353, 6.337], [9.332, 5.24, 13.758], [7.616, 3.389, 10.281], [10.498, 6.438, 8.726], [7.21, 6.18, 11.008], [0.51, 5.476, 11.047], [3.289, 8.769, 6.636], [4.272, 9.977, 7.154], [8.905, 9.675, 20.226], [3.132, 9.159, 13.281], [0.532, 3.23, 18.648], [1.027, 1.058, 6.016], [6.216, 3.067, 9.433], [3.034, 5.487, 8.202], [5.472, 1.966, 10.438], [7.544, 6.204, 6.925], [0.0, 8.168, 10.986], [8.376, 9.32, 8.165], [6.522, 0.98, 11.251], [7.544, 3.51, 11.992], [3.107, 3.1, 7.311], [0.102, 6.146, 7.146], [7.594, 2.522, 5.752], [7.888, 10.376, 5.885], [8.662, 9.524, 12.303], [9.104, 5.886, 6.618], [1.35, 9.315, 8.347], [1.63, 1.275, 11.669], [9.787, 0.006, 10.056], [2.223, 7.194, 10.05], [2.081, 4.222, 7.846], [1.308, 1.248, 7.622], [0.946, 4.78, 6.839], [2.177, 1.953, 5.238], [4.129, 6.382, 15.348], [8.712, 1.345, 7.945], [7.208, 9.318, 13.003], [7.343, 9.203, 6.885], [6.665, 4.953, 6.344], [7.415, 1.869, 12.286], [1.139, 9.95, 5.758], [6.073, 10.292, 12.283], [3.341, 6.061, 9.689], [8.544, 0.18, 9.069], [5.803, 9.532, 7.277], [6.145, 2.661, 7.815], [0.892, 7.412, 6.497], [7.179, 6.339, 8.504], [8.938, 3.933, 12.766], [1.37, 3.724, 9.232], [10.01, 9.674, 11.428], [2.012, 0.276, 8.733], [4.918, 3.121, 5.5], [3.026, 4.898, 10.853], [10.025, 1.533, 5.656], [1.319, 2.9, 11.759], [8.723, 4.859, 16.85], [5.518, 4.527, 9.496], [3.613, 2.255, 6.011], [4.793, 6.792, 9.933], [0.489, 0.229, 12.253], [1.964, 9.58, 23.913], [8.97, 7.908, 25.043], [0.231, 5.472, 23.435], [0.07, 6.225, 21.43], [8.967, 2.585, 22.85], [9.128, 2.344, 18.913], [8.979, 4.482, 23.94], [3.455, 5.115, 19.543], [5.45, 7.876, 21.272], [7.22, 6.663, 25.171], [5.388, 4.348, 19.672], [7.262, 1.024, 22.624], [5.468, 1.516, 24.618], [5.419, 1.595, 20.867], [9.143, 1.73, 20.88], [3.738, 6.26, 21.371], [1.934, 1.433, 20.937], [5.785, 7.053, 19.489], [3.711, 0.181, 24.45], [7.212, 0.18, 24.462], [5.467, 7.917, 25.037], [3.615, 8.842, 21.537], [3.746, 3.567, 22.382], [9.133, 7.285, 19.363], [1.789, 9.542, 19.882], [3.722, 9.103, 25.753], [7.334, 6.215, 21.456], [8.97, 1.512, 24.633], [0.257, 0.218, 20.841], [1.83, 10.395, 17.97], [3.733, 0.261, 20.682], [3.73, 5.475, 23.433], [10.354, 0.536, 18.713], [1.969, 1.516, 24.615], [7.184, 8.838, 21.752], [1.959, 7.01, 23.236], [7.013, 5.428, 19.563], [3.744, 1.033, 22.658], [0.527, 8.835, 17.408], [6.668, 7.824, 12.584], [1.983, 2.583, 22.746], [5.481, 4.489, 23.93], [2.899, 3.459, 18.352], [0.209, 0.178, 24.46], [5.461, 7.009, 23.231], [3.72, 6.661, 25.174], [1.663, 1.785, 17.146], [0.216, 9.098, 25.762], [9.043, 0.266, 15.501], [9.334, 9.044, 18.304], [7.21, 9.101, 25.762], [1.832, 6.689, 19.355], [1.98, 4.486, 23.932], [0.221, 6.658, 25.18], [7.22, 3.56, 22.373], [7.235, 5.473, 23.433], [0.203, 3.548, 22.453], [8.818, 4.266, 19.703], [7.501, 1.151, 18.877], [5.469, 9.581, 23.901], [7.081, 0.289, 20.692], [0.256, 8.817, 21.721], [0.244, 5.227, 19.591], [8.94, 7.837, 21.349], [5.464, 2.556, 22.789], [1.966, 7.912, 25.042], [5.502, 9.662, 20.085], [8.694, 3.216, 17.068], [0.166, 1.027, 22.693], [8.973, 7.005, 23.235], [8.964, 9.576, 23.916], [1.935, 7.698, 21.161], [4.096, 6.927, 12.946], [1.831, 4.435, 20.486], [3.551, 0.566, 18.731], [1.526, 6.808, 16.195], [3.017, 10.441, 13.505], [7.508, 6.775, 12.205], [8.146, 9.815, 15.648], [4.248, 5.378, 16.312], [4.621, 4.113, 16.011], [7.97, 9.08, 16.832], [8.568, 4.999, 15.2], [8.574, 6.488, 12.973], [6.25, 4.196, 12.594], [3.855, 5.831, 17.593], [7.424, 5.527, 17.568], [5.288, 2.296, 17.942], [3.014, 9.508, 16.518], [3.708, 10.473, 15.806], [5.386, 8.241, 17.234], [4.951, 2.542, 14.123], [10.366, 2.244, 15.131], [0.371, 5.389, 14.08], [1.741, 2.83, 18.084], [1.829, 0.921, 10.145], [7.249, 9.426, 14.598], [4.957, 0.371, 16.026], [2.993, 0.593, 14.736]]}, "structure_after_r2SCAN": {"cell_angstrom": [10.5, 10.5, 31.0], "elements": "Si O Si O O O O Si Si Si O Si Si O O O O O Si O O O Si Si O O Si O O Si Si O Si O O O O O Si O O Si O O O O O Si Si O O O O Si Si O O O O O O Si Si O O O O Si O Si O O O Hf Hf O Hf Hf O Hf Hf O O O O O O O O O Hf Hf Hf O O O O O O O Hf Hf Hf Hf O O O O Hf O O O Hf O O Hf O O O O O Hf O O O O O Hf O O O O Hf O Hf Hf Hf Hf O O O O O Hf Ba O O Ba B B B B O O O O O O O Ba O B Ba Ba Ba O B O O O O", "tags": "111110010000110110011101010101100001001110000101001011000001110010111011222111211211211111222111121211121212111112122212112122121112111112111221111111111111111111111111111", "positions_angstrom": [[6.195, 5.932, 9.716], [9.663, 5.225, 17.345], [1.477, 4.195, 10.767], [2.919, 0.965, 12.472], [7.216, 0.324, 9.926], [4.228, 0.771, 6.185], [3.615, 0.023, 8.539], [0.596, 6.878, 10.194], [8.544, 1.323, 6.301], [1.654, 8.799, 6.805], [7.317, 7.693, 6.282], [6.32, 3.353, 6.337], [9.092, 5.131, 13.765], [7.517, 3.321, 10.264], [10.498, 6.438, 8.726], [7.206, 6.012, 10.972], [0.49, 5.47, 11.048], [3.289, 8.769, 6.636], [4.272, 9.977, 7.154], [8.374, 9.441, 20.112], [3.095, 9.112, 13.119], [0.002, 2.956, 18.508], [1.027, 1.058, 6.016], [6.133, 3.042, 9.418], [3.034, 5.487, 8.202], [5.348, 1.919, 10.343], [7.544, 6.204, 6.925], [-0.037, 8.156, 10.993], [8.376, 9.32, 8.165], [6.391, 0.934, 11.16], [7.363, 3.447, 11.962], [3.107, 3.1, 7.311], [0.102, 6.146, 7.146], [7.594, 2.522, 5.752], [7.888, 10.376, 5.885], [8.564, 9.494, 12.256], [9.104, 5.886, 6.618], [1.35, 9.315, 8.347], [1.576, 1.266, 11.667], [9.765, -0.006, 10.062], [2.204, 7.188, 10.048], [2.081, 4.222, 7.846], [1.308, 1.248, 7.622], [0.946, 4.78, 6.839], [2.177, 1.953, 5.238], [3.884, 6.261, 15.305], [8.712, 1.345, 7.945], [7.058, 9.245, 12.851], [7.343, 9.203, 6.885], [6.665, 4.953, 6.344], [7.234, 1.804, 12.25], [1.139, 9.95, 5.758], [5.937, 10.196, 12.098], [3.326, 6.057, 9.696], [8.544, 0.18, 9.069], [5.803, 9.532, 7.277], [6.145, 2.661, 7.815], [0.892, 7.412, 6.497], [7.179, 6.339, 8.504], [8.75, 3.874, 12.705], [1.357, 3.721, 9.216], [9.949, 9.656, 11.44], [2.012, 0.276, 8.733], [4.918, 3.121, 5.5], [3.0, 4.882, 10.839], [10.025, 1.533, 5.656], [1.262, 2.889, 11.723], [8.24, 4.664, 16.765], [5.462, 4.512, 9.429], [3.613, 2.255, 6.011], [4.783, 6.778, 9.914], [0.423, 0.222, 12.249], [1.418, 9.314, 23.767], [8.424, 7.643, 24.897], [-0.315, 5.206, 23.288], [-0.457, 5.979, 21.276], [8.422, 2.331, 22.716], [8.588, 2.08, 18.772], [8.434, 4.217, 23.794], [2.948, 4.881, 19.422], [4.901, 7.628, 21.152], [6.675, 6.398, 25.025], [4.883, 4.1, 19.543], [6.721, 0.773, 22.478], [4.923, 1.251, 24.471], [4.877, 1.337, 20.718], [8.608, 1.496, 20.728], [3.203, 6.017, 21.227], [1.391, 1.176, 20.803], [5.255, 6.797, 19.38], [3.166, -0.085, 24.304], [6.667, -0.085, 24.315], [4.922, 7.651, 24.89], [3.064, 8.591, 21.417], [3.204, 3.314, 22.235], [8.591, 7.071, 19.221], [1.254, 9.274, 19.736], [3.177, 8.837, 25.607], [6.817, 5.963, 21.311], [8.425, 1.247, 24.487], [-0.277, -0.032, 20.717], [1.31, 10.165, 17.84], [3.195, 0.006, 20.566], [3.185, 5.21, 23.287], [9.835, 0.286, 18.576], [1.424, 1.251, 24.469], [6.637, 8.596, 21.615], [1.414, 6.744, 23.09], [6.496, 5.19, 19.434], [3.199, 0.788, 22.516], [0.017, 8.602, 17.27], [6.576, 7.758, 12.362], [1.438, 2.327, 22.615], [4.935, 4.223, 23.784], [2.348, 3.304, 18.135], [-0.336, -0.087, 24.314], [4.915, 6.743, 23.084], [3.175, 6.396, 25.028], [1.162, 1.55, 17.007], [-0.33, 8.833, 25.615], [8.592, 0.194, 15.447], [8.836, 8.827, 18.186], [6.664, 8.836, 25.616], [1.318, 6.413, 19.194], [1.434, 4.221, 23.786], [-0.325, 6.392, 25.034], [6.673, 3.308, 22.226], [6.69, 5.207, 23.287], [-0.343, 3.301, 22.294], [8.284, 4.014, 19.552], [6.977, 0.875, 18.724], [4.924, 9.316, 23.755], [6.543, 0.027, 20.559], [-0.276, 8.567, 21.591], [-0.269, 4.939, 19.48], [8.397, 7.595, 21.217], [4.921, 2.301, 22.657], [1.421, 7.646, 24.896], [4.953, 9.404, 19.936], [8.149, 3.019, 16.931], [-0.389, 0.782, 22.552], [8.428, 6.74, 23.089], [8.418, 9.31, 23.77], [1.393, 7.445, 21.027], [4.02, 6.824, 12.981], [1.334, 4.172, 20.351], [3.0, 0.366, 18.621], [1.17, 6.569, 16.255], [2.901, 10.365, 13.424], [7.432, 6.694, 12.136], [7.733, 9.704, 15.549], [3.913, 5.214, 16.23], [4.28, 3.952, 15.891], [7.51, 8.929, 16.689], [8.196, 4.85, 15.107], [8.431, 6.442, 12.995], [6.046, 4.11, 12.531], [3.434, 5.624, 17.485], [6.935, 5.358, 17.433], [4.751, 2.054, 17.896], [2.546, 9.308, 16.402], [3.33, 10.244, 15.753], [4.962, 8.068, 17.201], [4.909, 2.344, 14.194], [9.973, 2.153, 15.093], [0.118, 5.196, 14.14], [1.214, 2.61, 17.933], [1.782, 0.905, 10.139], [6.94, 9.301, 14.43], [4.594, 0.064, 16.026], [2.718, 0.44, 14.668]]}, "run_times": ["melt and quench of 2 cells with the learned potential PET-MAD, 64 runs (171 atoms): 2,115 to 7,243 s each on 4 vCPUs (AMD EPYC, Intel Xeon).", "r²SCAN relaxation, 126 runs (171 atoms): 145 to 894 s each on 16 vCPUs (AMD EPYC, Intel Xeon).", "HSE06 single point, 4 runs (171 atoms): 556 to 896 s each on 16 vCPUs (AMD EPYC, Intel Xeon)."]}